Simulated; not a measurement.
{"formula": "Mg2ZnP2", "space_group": "P3m1", "property": "effective masses", "method": {"name": "r²SCAN without spin–orbit coupling or phonons, as the bare bands' conductivity masses, averaged over each edge's carriers at 300 K", "program": "The DFT code and BoltzTraP2 26.3.1", "known_error": "In our tests against HSE06 with spin–orbit coupling, r²SCAN's mean masses were 8% off for the electrons of 12 semiconductors and 13% off for the holes of nine, which were mostly too light."}, "notes": ["A carrier's mass is the harmonic mean over directions.", "The distance to the next band is the least at one k-point, among the states within 0.1 eV of the edge.", "Coordinates of k are in the reciprocal axes of the conventional cell.", "The remaining notes are on the crystal's structure and ground state.", "The gap in r²SCAN is typically 20 to 30% too narrow, by our tests."], "values": {"electron_mass_mₑ": 0.28, "electron_masses_by_direction_mₑ": {"in the ab plane": 0.27, "along c": 0.29}, "electron_density_of_states_mass_mₑ": 1.0, "effective_density_of_conduction_states_at_300_K_per_cm3": 2.5e+19, "conduction_bottom_at": "near k = (0.43, 0, 0.35)", "distance_to_the_next_conduction_band_eV": 0.89, "hole_mass_mₑ": 0.52, "hole_masses_by_direction_mₑ": {"in the ab plane": 1.5, "along c": 0.23}, "hole_density_of_states_mass_mₑ": 0.85, "effective_density_of_valence_states_at_300_K_per_cm3": 2e+19, "valence_top_at": "Γ", "distance_to_the_next_valence_band_eV": 0.01}, "structure": {"cell": {"a": 4.015, "c": 6.551}, "sites": [["Mg", "1a", 0, 0, 0], ["Mg", "1b", "1/3", "2/3", 0.3596], ["Zn", "1c", "2/3", "1/3", 0.7272], ["P", "1a", 0, 0, 0.6099], ["P", "1c", "2/3", "1/3", 0.1335]], "relaxed_in": "r²SCAN", "starting_structure": "a calculated one from the Materials Project"}, "ground_state": {"method": "r²SCAN", "program": "dft", "energy_above_hull_meV_per_atom": 15, "magnetic_order": "none"}, "run_times": {"this_property": ["r²SCAN single point with band energies, 6 runs (5 atoms, 144 k-points): from 5 s (bands at 1 k-point) to 18 s (bands at 320 k-points) on 4 vCPUs (AMD EPYC), summing to 64 s.", "BoltzTraP2, band interpolation and Boltzmann transport (5 atoms, 4 bands, 541 irreducible k-points): 11 s on 4 vCPUs (AMD EPYC).", "Together these used 5.0 vCPU-minutes."]}}